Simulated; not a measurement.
{"property": "core-level binding energies and their shifts (XPS)", "surface": "bare Ir(111)", "species": "SiCl4 (silicon tetrachloride), after a reaction on the surface. It is split into Cl3Si (bonded to the surface's Ir) and Cl (bonded to the surface's Ir). Within the adsorbate 1 Si–Cl bond opened.", "structure_from": "r²SCAN+rVV10 in our DFT code relaxed it, after a search with a learned potential. That search was for the whole adsorbate and met this product on the way, so other products may lie lower, and the barrier to it wasn't calculated. In that functional it lies at -2.10 eV from the clean slab and the free adsorbate.", "series": ["Core levels of the products of the adsorption of the chlorosilanes on bare Ir(111), changing the number of Cl", "Core levels of the products of the adsorption of the methylchlorosilanes on bare Ir(111), changing the number of Cl", "Core levels of the products of the adsorption of the compounds SiX4 on bare Ir(111), changing the ligands", "Core levels of the products of the adsorption of the compounds MCl4 on bare Ir(111), changing the central atom M", "Core levels of the products of the adsorption of SiCl4 on the close-packed faces of bare metals, changing the metal"], "slab": "The slab was cut from the bulk crystal, with 4 atomic layers. The lowest 2 are held at the bulk's places. Here its cell has 64 Ir, Si and 4 Cl in all, on 1.02 nm², which makes 0.98 of the added species per nm².", "definition": "A binding energy is the energy that takes one electron out of that atom's core shell, with the other electrons relaxed and the nuclei held, as in the main line of an X-ray photoelectron spectrum (XPS). It counts from the Fermi level. For a shift from a gas, the clean face's work function is added. A shift is this line less the other, so that a positive one is a higher binding energy. Its initial-state part is the change in the depth of the shell's Kohn–Sham level without a hole, and its final-state part is the rest, which is negative where the hole is better screened. Satellites, multiplets and vibrations are left out.", "method": "Plane-wave PAW DFT in VASP 6.6.1, in r²SCAN, RPBE and PBEsol, all on that one structure, with a cutoff of 450 eV, real-space projectors, Gaussian smearing of 0.15 eV, a shifted 3×3 mesh, and the Coulomb kernel cut off across the vacuum. The PAW files are Ir, Si_GW and Cl_GW. Each energy is the difference of two self-consistent total energies, with and without the hole (ΔSCF). The hole is spherical and has no spin, and the rest of the core is frozen. The runs have no spin. The electron goes to the Fermi level. Our own classical correction, for a charge and its mirror image with the calculated dipole, takes out the repulsion of the hole's periodic images. Charges are Bader's, from critic2, and count the hole's own. They're only a rough guide to a shift, since a hole makes its atom's basin swell, and the border between two atoms of one element moves easily. So a species' gain of Bader electrons overstates what the hole draws from the slab, most of all where its atom is bonded to the surface. A bond here is a distance within about 0.4 Å of the sum of two covalent radii.", "scale": "The calculation gives only differences, so each functional is made to match one measured line of each element, which no shift depends on: Si 2p3/2 at 107.1 eV in SiH4 gas (our estimate from the 107.3 eV that Ozaki et al., 2016 give for Si 2p, which we take for the doublet's centre); Cl 2p3/2 at 207.39 eV in HCl gas (as given by Beach, 1985); Ir 4f7/2 at 60.8 eV from the Fermi level in iridium (as given by the X-Ray Data Booklet).", "known_errors": "Our lab check was on faces of metals, clean and with atoms or small molecules. r²SCAN missed 19 measured shifts of the substrate's own top atoms by 0.07 eV on average, or 20% of their mean size (RPBE by 0.06 eV and PBEsol by 0.06 eV), and by 0.1 at most, and had the right sign in 15 of the 15 of 0.2 eV or more. It missed 34 binding energies by 0.20 eV on average, or 0.05% (RPBE by 0.26 eV and PBEsol by 0.27 eV), and by 0.7 at most. In a change of those from one species or surface to another it missed by 0.29 eV, or 23% of the changes' mean size. That met our own marks. It had no case like this one, with such a species on this sort of substrate, so these values' errors may be larger. On the molecules by which we chose the PAW files, r²SCAN's shifts differed on average from those of all-electron PySCF, whose whole core relaxes, by 0.18 eV for Si (7%; 6 molecules; 0.11 eV in the final-state part alone) and 0.09 eV for Cl (3%; 7 molecules; 0.03 eV in the final-state part alone). No all-electron calculation has tested the frozen core of Ir. In tests on Al, Cu or Ru, a line moved by 0.02 eV on average and 0.07 at most with the holes twice as far apart, at the same coverage (6 holes, in PBEsol); by 0.01 eV on average and 0.02 at most with a finer k-mesh (6 holes, in PBEsol); by 0.04 eV on average and 0.14 at most with a cutoff of 600 eV and exact projectors (6 holes, in r²SCAN). At the top of a tall species the holes' distance moved one by 0.11 eV. No thicker slab of a metal was tested. No shift of a surface species from a free molecule was checked against measurements, and such a one also has the error of the face's vacuum level. The lines are for this coverage, and include the field of the species in the other cells. In three PBEsol tests outside metals, a quarter of the coverage moved a line by 0.14 to 0.37 eV, or 14 to 27% of the species' change to the vacuum level. A line also depends on its structure: bonds 0.02 Å shorter moved one molecule's Hf 4f by 0.22 eV.", "substrate": {"about": "Its own lines are of a hole in a supercell of 64 atoms of the bulk crystal, at the slab's calculated lattice. The scales' crystals have lattices of their own, so even a pure metal's line can differ a little from the one that sets its scale.", "binding_energy_eV": {"Ir 4f7/2": {"r²SCAN": 60.81, "RPBE": 60.81, "PBEsol": 60.81}}, "clean_face's_work_function_eV": {"r²SCAN": 5.56, "RPBE": 5.35, "PBEsol": 5.64}, "work_function_with_the_species_in_r²SCAN_eV": 5.46}, "lines": [{"line": "Si 2p3/2", "atom": "Si1", "which_is": "Si in Cl3Si, bonded to 3 Cl, and to Ir of the surface", "atoms_like_it_with_itself": 1, "bond_lengths_ang": {"Cl": [2.06, 2.06, 2.18], "surface Ir": [2.27]}, "height_over_the_clean_face's_outermost_heavy_atom_ang": 2.3, "binding_energy_eV": {"r²SCAN": 101.37, "RPBE": 101.31, "PBEsol": 101.31}, "shifts": [{"from": "free SiCl4's Si bonded to 4 Cl", "eV": {"r²SCAN": -3.27, "RPBE": -3.25, "PBEsol": -3.03}, "initial-state_part_in_r²SCAN_eV": -0.62, "final-state_part_in_r²SCAN_eV": -2.65}], "in_r²SCAN": {"bader_charge_without_and_with_the_hole_e": [2.46, 1.5], "species'_gain_of_bader_electrons_with_the_hole": 1.25, "correction_for_the_hole's_images_already_included_eV": -0.02}}, {"line": "Cl 2p3/2", "atom": "Cl2", "which_is": "Cl, bonded to 3 Ir of the surface", "atoms_like_it_with_itself": 1, "bond_lengths_ang": {"surface Ir": [2.48, 2.49, 2.49]}, "height_over_the_clean_face's_outermost_heavy_atom_ang": 1.9, "binding_energy_eV": {"r²SCAN": 198.75, "RPBE": 198.84, "PBEsol": 198.89}, "shifts": [{"from": "free SiCl4's Cl bonded to Si", "eV": {"r²SCAN": -2.41, "RPBE": -2.42, "PBEsol": -2.17}, "initial-state_part_in_r²SCAN_eV": 1.31, "final-state_part_in_r²SCAN_eV": -3.72}], "in_r²SCAN": {"bader_charge_without_and_with_the_hole_e": [-0.35, 0.01], "species'_gain_of_bader_electrons_with_the_hole": 0.67, "correction_for_the_hole's_images_already_included_eV": 0.0}}, {"line": "Cl 2p3/2", "atom": "Cl3", "which_is": "Cl in Cl3Si, bonded to Si, and to Ir of the surface", "atoms_like_it_with_itself": 1, "bond_lengths_ang": {"Si": [2.18], "surface Ir": [2.54]}, "height_over_the_clean_face's_outermost_heavy_atom_ang": 2.6, "binding_energy_eV": {"r²SCAN": 198.88, "RPBE": 198.9, "PBEsol": 198.89}, "shifts": [{"from": "free SiCl4's Cl bonded to Si", "eV": {"r²SCAN": -2.28, "RPBE": -2.35, "PBEsol": -2.16}, "initial-state_part_in_r²SCAN_eV": 0.69, "final-state_part_in_r²SCAN_eV": -2.97}], "in_r²SCAN": {"bader_charge_without_and_with_the_hole_e": [-0.62, -0.06], "species'_gain_of_bader_electrons_with_the_hole": 0.69, "correction_for_the_hole's_images_already_included_eV": -0.03}}, {"line": "Cl 2p3/2", "atom": "Cl4", "which_is": "Cl in Cl3Si, bonded to Si", "atoms_like_it_with_itself": 2, "bond_lengths_ang": {"Si": [2.06]}, "height_over_the_clean_face's_outermost_heavy_atom_ang": 3.4, "binding_energy_eV": {"r²SCAN": 198.88, "RPBE": 198.9, "PBEsol": 198.86}, "shifts": [{"from": "free SiCl4's Cl bonded to Si", "eV": {"r²SCAN": -2.27, "RPBE": -2.35, "PBEsol": -2.19}, "initial-state_part_in_r²SCAN_eV": -0.08, "final-state_part_in_r²SCAN_eV": -2.19}], "in_r²SCAN": {"bader_charge_without_and_with_the_hole_e": [-0.74, -0.04], "species'_gain_of_bader_electrons_with_the_hole": 0.72, "correction_for_the_hole's_images_already_included_eV": -0.09}}, {"line": "Ir 4f7/2", "atom": "Ir5", "which_is": "surface Ir bonded to 9 Ir, and to Cl of the species", "atoms_like_it_with_itself": 4, "bond_lengths_ang": {"Ir": "2.63 to 2.79", "species Cl": [2.49]}, "height_over_the_clean_face's_outermost_heavy_atom_ang": 0.0, "binding_energy_eV": {"r²SCAN": 60.44, "RPBE": 60.45, "PBEsol": 60.47}, "shifts": [{"from": "the substrate's own line", "eV": {"r²SCAN": -0.37, "RPBE": -0.36, "PBEsol": -0.34}, "initial-state_part_in_r²SCAN_eV": -0.36, "final-state_part_in_r²SCAN_eV": -0.01}], "in_r²SCAN": {"bader_charge_without_and_with_the_hole_e": [0.05, -0.11], "range_of_the_like_atoms'_initial-state_shifts_from_this_one_eV": [-0.01, 0.09], "correction_for_the_hole's_images_already_included_eV": 0.0}}, {"line": "Ir 4f7/2", "atom": "Ir6", "which_is": "surface Ir bonded to 9 Ir, and to Si of the species", "atoms_like_it_with_itself": 1, "bond_lengths_ang": {"Ir": "2.69 to 2.75", "species Si": [2.27]}, "height_over_the_clean_face's_outermost_heavy_atom_ang": 0.1, "binding_energy_eV": {"r²SCAN": 60.58, "RPBE": 60.57, "PBEsol": 60.55}, "shifts": [{"from": "the substrate's own line", "eV": {"r²SCAN": -0.23, "RPBE": -0.24, "PBEsol": -0.26}, "initial-state_part_in_r²SCAN_eV": -0.48, "final-state_part_in_r²SCAN_eV": 0.25}], "in_r²SCAN": {"bader_charge_without_and_with_the_hole_e": [-0.62, -0.73], "correction_for_the_hole's_images_already_included_eV": 0.0}}], "agreement_of_the_functionals": {"shifts_whose_sign_they_agree_on": 6, "shifts_whose_sign_they_disagree_on": 0, "their_mean_span": "0.15 eV, or 8% of the shifts' mean size"}, "clean_face's_top_atoms'_binding_energies_in_r²SCAN_eV": ["Ir bonded to 9 Ir, 0.0 Å deep: 60.34", "Ir bonded to 12 Ir, 2.2 Å deep: 60.96"], "structure": {"about": "In Å, with z along the outward normal. The atoms with lines are numbered, and the rest of the species and the slab's nearest atoms follow.", "cell_ang": [[10.844, 0.0, 0.0], [-5.422, 9.391, 0.0], [0.0, 0.0, 21.0]], "atoms": ["Si1 0.00 0.00 0.00", "Cl2 -1.52 4.22 -0.42", "Cl3 1.11 -1.86 0.25", "Cl4 -1.70 -0.34 1.11", "Ir5 -1.53 2.62 -2.32", "Ir6 -0.17 0.30 -2.24", "Cl 1.10 1.35 1.10", "Ir -2.91 5.01 -2.32", "Ir -0.12 5.02 -2.31", "Ir 1.19 -2.05 -2.28", "Ir -1.52 1.11 -4.48", "Ir -2.87 3.43 -4.51", "Ir -0.17 3.43 -4.51", "Ir -2.90 0.30 -2.35", "Ir 1.23 2.65 -2.35", "Ir -1.56 -2.06 -2.35", "Ir -4.27 2.64 -2.35", "Ir 2.57 0.32 -2.35", "Ir -0.16 -1.26 -4.50", "Ir 1.18 1.08 -4.51"]}, "run_times": ["the ground state of a slab in VASP, in PBEsol and then RPBE and then r²SCAN (69 atoms): 1,515 s on 16 vCPUs (AMD EPYC).", "a core hole of a slab in VASP, in PBEsol and then RPBE and then r²SCAN, 6 runs (69 atoms): 1,556 to 2,907 s each on 16 vCPUs (AMD EPYC, Intel Xeon)."]}